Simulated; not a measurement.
{"material": "amorphous Y₀.₈Al₀.₂O₁.₅ on SiGe", "family": "amorphous insulators on silicon, germanium and other cubic channels", "design": {"channel": "SiGe", "host": "Y", "guest": "Al", "share": 0.2, "nitrogen": 0}, "what": "one periodic stack of amorphous Y₀.₈Al₀.₂O₁.₅ and SiGe(001), with two interfaces", "formula": "Al10Y40Ge44O91Si44", "method": "A stack is periodic, with two abrupt interfaces on SiGe(001), and has no native oxide, interlayer, hydrogen or fixed charge. The insulator has just enough extra anions to take the electrons of the faces' cut bonds. The channel is an unstrained, ordered cell of eight atoms, and not a random alloy. The insulator was melted and quenched between the faces by the learned potential PET-MAD, with every mass set to 25 u, under restraints that keep the channel whole, its back bonds free of anions, the anions apart and the film unpolarised. Then r²SCAN relaxed it for up to about eight steps at one k-point, with the channel's inner planes held, and lined up the two sides by the potentials at their atoms. The insulator's edges are medians over 6 cells of the glass alone, which PET-MAD quenched and r²SCAN relaxed. They are from PBE0 with 1/ε∞ of exact exchange, in one snapshot of PET-MAD's zero-point and 300 K vibrations. The channel's edges are HSE06's at r²SCAN's lattice, with the valence edge raised as spin–orbit coupling raises r²SCAN's. The code is our DFT code, but for the channel's lattice and spin–orbit shift and the glass's ε∞, which are VASP's.", "check_against_measurements": {"summary": "This method failed its check, against internal photoemission from one group on 12 channels and photoemission from seven groups on silicon. Between channels, a change in the insulator's conduction edge over the channel's valence edge was 0.68 eV off (root mean square), where 0.5 was allowed and predicting no change gives 0.70. A change of insulator was 0.69 eV off for electrons, against 0.64, and 0.87 for holes, against 0.92. Without silica, both were about twice as far off as predicting no change. Against internal photoemission, the conduction edges of insulators other than silica lay 0.5 eV too low on silicon, on average, and 0.5 eV too high on germanium. Barriers for holes were 0.7 eV too high on average, and Al₂O₃'s and HfO₂'s on silicon 0.9 to 2.3 eV too high. Nine of the alloy channels weren't compared, SiGe among them. The channel's gap, which the barrier for electrons subtracts, is unchecked, as are the density, the permittivity and the bonds.", "properties": {}}, "caveats": ["The potential feels no long-range field, and it sets where the ions near the interface end up, and so the interface's dipole. Melting eight pairs again in r²SCAN moved their mean barriers by up to 0.7 eV, and the standard errors leave that out.", "A stack has a gap if r²SCAN gives it over 0.3 eV at its one k-point. The others are averaged in, and the mean is unsound if they are the majority.", "By our own rule, a cell is partly crystallised if its cations' strongest Bragg peak is over half a perfect crystal's. Glassy ones have 0.15 to 0.4 of it, and some lie between.", "The hybrid's gaps of these glasses can miss those of real films by about 2 eV either way. Silica's is 9.9 eV against a measured 8.9 (Afanas'ev and Stesmans, 2000)."], "this_stack": {"electron_barrier_ev": 2.408, "hole_barrier_ev": 2.803, "r2scan_gap_at_one_k_point_ev": 0.295}, "mean_of_all_stacks": {"electron_barrier_ev": 2.325, "hole_barrier_ev": 2.889, "percent_with_a_gap": 80.0}, "partly_crystallised": false, "strongest_bragg_peak_of_the_cations": 0.277, "mean_atom_of_the_channel_faces": {"bonds_to_insulator_anions": 2.0, "bonds_to_insulator_cations": 0.0, "bonds_along_the_face": 0.0, "share_with_under_four_bonds": 0.062}, "largest_force_left_ev_angstrom": 0.055, "quench_ps": 13.8, "structure_from_learned_potential": {"lattice_angstrom": [[11.106, 0.0, 0.0], [0.0, 11.106, 0.0], [0.0, 0.0, 32.011]], "sites_fractional": [["Si", 0.0268, 0.0323, 0.4363], ["Ge", 0.2492, 0.2489, 0.4412], ["Si", 0.0401, 0.5051, 0.4356], ["Ge", 0.2263, 0.7455, 0.4273], ["Si", 0.5356, 0.0251, 0.4458], ["Ge", 0.7345, 0.2504, 0.4254], ["Si", 0.5263, 0.5402, 0.43], ["Ge", 0.7512, 0.7401, 0.4242], ["Si", 0.1359, 0.3705, 0.3892], ["Ge", 0.3863, 0.1221, 0.3971], ["Si", 0.1073, 0.8839, 0.389], ["Ge", 0.3812, 0.6378, 0.3867], ["Si", 0.6121, 0.3861, 0.3867], ["Ge", 0.8842, 0.1271, 0.3898], ["Si", 0.6202, 0.8853, 0.3925], ["Ge", 0.8932, 0.6108, 0.3901], ["Si", 0.0059, 0.2532, 0.3467], ["Ge", 0.2514, 0.0021, 0.3496], ["Si", 0.0005, 0.7485, 0.3464], ["Ge", 0.2523, 0.5032, 0.3465], ["Si", 0.4984, 0.2468, 0.3477], ["Ge", 0.7493, 0.0031, 0.3479], ["Si", 0.5077, 0.7603, 0.3461], ["Ge", 0.7513, 0.5009, 0.3463], ["Si", 0.1223, 0.125, 0.3036], ["Ge", 0.3778, 0.375, 0.3036], ["Si", 0.1223, 0.625, 0.3036], ["Ge", 0.3778, 0.875, 0.3036], ["Si", 0.6223, 0.125, 0.3036], ["Ge", 0.8778, 0.375, 0.3036], ["Si", 0.6223, 0.625, 0.3036], ["Ge", 0.8778, 0.875, 0.3036], ["Si", 0.0027, 0.0, 0.2602], ["Ge", 0.2472, 0.25, 0.2602], ["Si", 0.0027, 0.5, 0.2602], ["Ge", 0.2472, 0.75, 0.2602], ["Si", 0.5027, 0.0, 0.2602], ["Ge", 0.7472, 0.25, 0.2602], ["Si", 0.5027, 0.5, 0.2602], ["Ge", 0.7472, 0.75, 0.2602], ["Si", 0.1223, 0.375, 0.2168], ["Ge", 0.3778, 0.125, 0.2168], ["Si", 0.1223, 0.875, 0.2168], ["Ge", 0.3778, 0.625, 0.2168], ["Si", 0.6223, 0.375, 0.2168], ["Ge", 0.8778, 0.125, 0.2168], ["Si", 0.6223, 0.875, 0.2168], ["Ge", 0.8778, 0.625, 0.2168], ["Si", 0.0027, 0.25, 0.1735], ["Ge", 0.2472, 0.0, 0.1735], ["Si", 0.0027, 0.75, 0.1735], ["Ge", 0.2472, 0.5, 0.1735], ["Si", 0.5027, 0.25, 0.1735], ["Ge", 0.7472, 0.0, 0.1735], ["Si", 0.5027, 0.75, 0.1735], ["Ge", 0.7472, 0.5, 0.1735], ["Si", 0.1223, 0.125, 0.1301], ["Ge", 0.3778, 0.375, 0.1301], ["Si", 0.1223, 0.625, 0.1301], ["Ge", 0.3778, 0.875, 0.1301], ["Si", 0.6223, 0.125, 0.1301], ["Ge", 0.8778, 0.375, 0.1301], ["Si", 0.6223, 0.625, 0.1301], ["Ge", 0.8778, 0.875, 0.1301], ["Si", 0.9989, 0.0041, 0.0886], ["Ge", 0.253, 0.2437, 0.0837], ["Si", 0.0027, 0.4996, 0.0838], ["Ge", 0.2505, 0.7457, 0.0853], ["Si", 0.5002, 0.0054, 0.0859], ["Ge", 0.7437, 0.2526, 0.0827], ["Si", 0.5, 0.5053, 0.0851], ["Ge", 0.7505, 0.7474, 0.0872], ["Si", 0.1229, 0.3701, 0.0398], ["Ge", 0.3995, 0.1373, 0.0367], ["Si", 0.1196, 0.8791, 0.048], ["Ge", 0.3852, 0.6318, 0.0373], ["Si", 0.609, 0.38, 0.0386], ["Ge", 0.8881, 0.1298, 0.0414], ["Si", 0.6316, 0.8822, 0.0462], ["Ge", 0.878, 0.6295, 0.0405], ["Si", 0.0355, 0.218, 0.9957], ["Ge", 0.242, 0.0029, 0.0038], ["Si", 0.9895, 0.7807, 0.0027], ["Ge", 0.2637, 0.4818, 0.9951], ["Si", 0.4949, 0.3236, 0.9776], ["Ge", 0.7748, 0.984, 0.9986], ["Si", 0.5323, 0.7618, 0.9985], ["Ge", 0.7235, 0.526, 0.996], ["O", 0.6627, 0.1025, 0.5942], ["Y", 0.1296, 0.1179, 0.648], ["O", 0.4431, 0.969, 0.5979], ["Y", 0.5998, 0.9127, 0.5584], ["O", 0.6324, 0.1394, 0.4507], ["O", 0.7036, 0.2865, 0.6523], ["Al", 0.4743, 0.3528, 0.5538], ["Y", 0.7901, 0.004, 0.6406], ["O", 0.7549, 0.0733, 0.702], ["O", 0.8057, 0.7685, 0.9099], ["O", 0.0989, 0.2159, 0.8823], ["O", 0.529, 0.2075, 0.7059], ["O", 0.0516, 0.3198, 0.6306], ["O", 0.824, 0.529, 0.5352], ["O", 0.0127, 0.469, 0.8839], ["O", 0.7811, 0.4862, 0.9458], ["Y", 0.2034, 0.348, 0.5876], ["O", 0.9887, 0.0169, 0.9097], ["Al", 0.5991, 0.7728, 0.655], ["Y", 0.1819, 0.7398, 0.7483], ["O", 0.1592, 0.6162, 0.7972], ["Al", 0.9595, 0.1794, 0.9063], ["Y", 0.5781, 0.0356, 0.7401], ["O", 0.1681, 0.8011, 0.6769], ["Y", 0.5433, 0.0289, 0.916], ["O", 0.6327, 0.2129, 0.7825], ["O", 0.8402, 0.9463, 0.8551], ["O", 0.5442, 0.3875, 0.8618], ["O", 0.6332, 0.67, 0.7731], ["O", 0.9886, 0.6931, 0.6265], ["O", 0.2329, 0.2371, 0.7727], ["O", 0.9582, 0.2523, 0.9551], ["O", 0.672, 0.6217, 0.8562], ["O", 0.0699, 0.3878, 0.8086], ["O", 0.725, 0.9576, 0.7788], ["Y", 0.514, 0.1956, 0.6331], ["O", 0.2283, 0.6581, 0.5654], ["Al", 0.8352, 0.8648, 0.5123], ["Y", 0.3086, 0.6121, 0.5059], ["Y", 0.6759, 0.3191, 0.9072], ["O", 0.7211, 0.7656, 0.5342], ["Y", 0.0431, 0.2864, 0.7506], ["O", 0.0561, 0.7126, 0.9644], ["Y", 0.3388, 0.8936, 0.6511], ["O", 0.3409, 0.4376, 0.5472], ["Y", 0.3909, 0.9013, 0.8329], ["O", 0.9537, 0.8545, 0.5497], ["O", 0.8205, 0.4922, 0.7926], ["Y", 0.7559, 0.2642, 0.7241], ["Y", 0.2175, 0.7399, 0.9176], ["O", 0.3477, 0.3487, 0.973], ["O", 0.3009, 0.2014, 0.6149], ["O", 0.2817, 0.7885, 0.4752], ["O", 0.1452, 0.605, 0.4476], ["O", 0.3799, 0.0755, 0.8774], ["Y", 0.7277, 0.7963, 0.8223], ["O", 0.4471, 0.7179, 0.6487], ["O", 0.8416, 0.4911, 0.6308], ["Y", 0.3861, 0.4739, 0.9017], ["Y", 0.4868, 0.7067, 0.7309], ["O", 0.2134, 0.8936, 0.8661], ["Al", 0.5084, 0.3524, 0.7291], ["O", 0.0494, 0.7097, 0.8774], ["O", 0.6117, 0.3824, 0.5304], ["O", 0.9068, 0.7469, 0.7998], ["Al", 0.1123, 0.3615, 0.8616], ["O", 0.8377, 0.2318, 0.8782], ["O", 0.777, 0.3144, 0.473], ["Y", 0.0256, 0.8681, 0.8382], ["Y", 0.6689, 0.1881, 0.5247], ["O", 0.1898, 0.9612, 0.6028], ["Y", 0.6314, 0.4904, 0.8087], ["Al", 0.868, 0.3983, 0.5088], ["Y", 0.8126, 0.6572, 0.5899], ["O", 0.3594, 0.8194, 0.7683], ["O", 0.2378, 0.5467, 0.9451], ["O", 0.9409, 0.1022, 0.6135], ["Al", 0.0118, 0.7707, 0.6744], ["O", 0.6499, 0.4341, 0.7279], ["O", 0.4245, 0.0505, 0.7879], ["Y", 0.5954, 0.7112, 0.9081], ["O", 0.9807, 0.0002, 0.4816], ["Y", 0.7652, 0.1207, 0.8253], ["Y", 0.6351, 0.4738, 0.6512], ["Y", 0.8606, 0.2986, 0.6124], ["Y", 0.9744, 0.0854, 0.5445], ["Y", 0.2023, 0.057, 0.9066], ["O", 0.3952, 0.6669, 0.8913], ["O", 0.2377, 0.5031, 0.6379], ["O", 0.9924, 0.4395, 0.4769], ["O", 0.92, 0.8953, 0.6799], ["Y", 0.2573, 0.4448, 0.7845], ["O", 0.5402, 0.4345, 0.9464], ["O", 0.4519, 0.3925, 0.7788], ["O", 0.4624, 0.6769, 0.5399], ["O", 0.8943, 0.8785, 0.982], ["O", 0.1681, 0.4208, 0.7154], ["O", 0.2963, 0.0485, 0.6862], ["Y", 0.9121, 0.9931, 0.7404], ["O", 0.8405, 0.81, 0.4611], ["O", 0.6117, 0.1511, 0.8687], ["Al", 0.2939, 0.4861, 0.6893], ["O", 0.0957, 0.9227, 0.774], ["O", 0.3186, 0.6019, 0.727], ["Y", 0.1063, 0.7914, 0.584], ["O", 0.2712, 0.3899, 0.8553], ["O", 0.5642, 0.8732, 0.8664], ["O", 0.8712, 0.2687, 0.5438], ["O", 0.441, 0.4309, 0.6874], ["O", 0.6236, 0.595, 0.5966], ["O", 0.4957, 0.3817, 0.6081], ["O", 0.7674, 0.0066, 0.5257], ["O", 0.5111, 0.9845, 0.4931], ["O", 0.9075, 0.3962, 0.712], ["Y", 0.2419, 0.059, 0.7503], ["O", 0.5087, 0.844, 0.9573], ["Y", 0.0262, 0.494, 0.6667], ["Y", 0.6255, 0.5819, 0.5212], ["O", 0.1431, 0.1239, 0.9794], ["O", 0.6412, 0.6264, 0.4463], ["Y", 0.9857, 0.5681, 0.8231], ["O", 0.7399, 0.0059, 0.9431], ["O", 0.135, 0.1282, 0.4372], ["O", 0.8875, 0.1721, 0.7714], ["O", 0.6648, 0.6577, 0.6853], ["O", 0.6256, 0.6562, 0.9797], ["O", 0.5508, 0.2084, 0.9521], ["Y", 0.8023, 0.5863, 0.7347], ["Al", 0.8514, 0.9231, 0.9122], ["O", 0.9875, 0.6555, 0.7117], ["O", 0.4685, 0.1965, 0.547], ["O", 0.1456, 0.182, 0.5487], ["Y", 0.3139, 0.0774, 0.5599], ["O", 0.4609, 0.5083, 0.4727], ["O", 0.6951, 0.8383, 0.6179], ["Y", 0.9303, 0.6105, 0.9227], ["Y", 0.4009, 0.5906, 0.5987], ["Y", 0.4631, 0.2201, 0.8262], ["O", 0.5428, 0.8817, 0.6936], ["O", 0.2539, 0.9211, 0.9547], ["O", 0.0635, 0.1165, 0.7126]]}, "structure_after_r2scan": {"lattice_angstrom": [[11.106, 0.0, 0.0], [0.0, 11.106, 0.0], [0.0, 0.0, 32.011]], "sites_fractional": [["Si", 0.0154, 0.0297, 0.4396], ["Ge", 0.2398, 0.2406, 0.4497], ["Si", 0.0422, 0.4984, 0.4389], ["Ge", 0.2235, 0.7417, 0.4304], ["Si", 0.5306, 0.0201, 0.4471], ["Ge", 0.7276, 0.2453, 0.4295], ["Si", 0.5233, 0.5385, 0.4321], ["Ge", 0.7496, 0.7373, 0.4273], ["Si", 0.1393, 0.3638, 0.3903], ["Ge", 0.3777, 0.1251, 0.3963], ["Si", 0.1043, 0.8807, 0.3923], ["Ge", 0.378, 0.6363, 0.3887], ["Si", 0.6102, 0.3825, 0.3894], ["Ge", 0.8796, 0.1289, 0.3919], ["Si", 0.6193, 0.8826, 0.3924], ["Ge", 0.8929, 0.6074, 0.3914], ["Si", 0.0045, 0.2526, 0.348], ["Ge", 0.2478, 0.999, 0.3508], ["Si", 0.9997, 0.7474, 0.3476], ["Ge", 0.2503, 0.5008, 0.3475], ["Si", 0.4968, 0.2459, 0.3484], ["Ge", 0.7488, 0.0025, 0.3485], ["Si", 0.5044, 0.7576, 0.347], ["Ge", 0.749, 0.4976, 0.3477], ["Si", 0.1223, 0.125, 0.3036], ["Ge", 0.3778, 0.375, 0.3036], ["Si", 0.1223, 0.625, 0.3036], ["Ge", 0.3778, 0.875, 0.3036], ["Si", 0.6223, 0.125, 0.3036], ["Ge", 0.8778, 0.375, 0.3036], ["Si", 0.6223, 0.625, 0.3036], ["Ge", 0.8778, 0.875, 0.3036], ["Si", 0.0027, 0.0, 0.2602], ["Ge", 0.2472, 0.25, 0.2602], ["Si", 0.0027, 0.5, 0.2602], ["Ge", 0.2472, 0.75, 0.2602], ["Si", 0.5027, 0.0, 0.2602], ["Ge", 0.7472, 0.25, 0.2602], ["Si", 0.5027, 0.5, 0.2602], ["Ge", 0.7472, 0.75, 0.2602], ["Si", 0.1223, 0.375, 0.2168], ["Ge", 0.3778, 0.125, 0.2168], ["Si", 0.1223, 0.875, 0.2168], ["Ge", 0.3778, 0.625, 0.2168], ["Si", 0.6223, 0.375, 0.2168], ["Ge", 0.8778, 0.125, 0.2168], ["Si", 0.6223, 0.875, 0.2168], ["Ge", 0.8778, 0.625, 0.2168], ["Si", 0.0027, 0.25, 0.1735], ["Ge", 0.2472, 0.0, 0.1735], ["Si", 0.0027, 0.75, 0.1735], ["Ge", 0.2472, 0.5, 0.1735], ["Si", 0.5027, 0.25, 0.1735], ["Ge", 0.7472, 0.0, 0.1735], ["Si", 0.5027, 0.75, 0.1735], ["Ge", 0.7472, 0.5, 0.1735], ["Si", 0.1223, 0.125, 0.1301], ["Ge", 0.3778, 0.375, 0.1301], ["Si", 0.1223, 0.625, 0.1301], ["Ge", 0.3778, 0.875, 0.1301], ["Si", 0.6223, 0.125, 0.1301], ["Ge", 0.8778, 0.375, 0.1301], ["Si", 0.6223, 0.625, 0.1301], ["Ge", 0.8778, 0.875, 0.1301], ["Si", 0.9981, 0.003, 0.0893], ["Ge", 0.2526, 0.243, 0.0843], ["Si", 0.0019, 0.4985, 0.0849], ["Ge", 0.2505, 0.7453, 0.0866], ["Si", 0.4987, 0.0055, 0.0866], ["Ge", 0.7436, 0.2522, 0.0841], ["Si", 0.4997, 0.5048, 0.0857], ["Ge", 0.7509, 0.7466, 0.088], ["Si", 0.1205, 0.3687, 0.0413], ["Ge", 0.3973, 0.1349, 0.0367], ["Si", 0.1186, 0.876, 0.0496], ["Ge", 0.382, 0.6306, 0.0385], ["Si", 0.6089, 0.3764, 0.0405], ["Ge", 0.8833, 0.1267, 0.0427], ["Si", 0.6285, 0.88, 0.0481], ["Ge", 0.8768, 0.6256, 0.0417], ["Si", 0.0319, 0.2159, 0.9986], ["Ge", 0.2384, 0.0002, 0.0057], ["Si", 0.9882, 0.7765, 0.0055], ["Ge", 0.2612, 0.4793, 0.9979], ["Si", 0.4916, 0.3186, 0.9811], ["Ge", 0.7719, 0.978, 0.0011], ["Si", 0.5301, 0.7573, 0.0015], ["Ge", 0.7208, 0.5215, 0.9985], ["O", 0.6803, 0.1441, 0.6027], ["Y", 0.1241, 0.1132, 0.651], ["O", 0.4395, 0.9477, 0.5973], ["Y", 0.5725, 0.865, 0.5535], ["O", 0.6265, 0.1322, 0.4542], ["O", 0.6925, 0.3006, 0.6621], ["Al", 0.4706, 0.3498, 0.5576], ["Y", 0.7809, 0.9971, 0.6401], ["O", 0.7497, 0.074, 0.7026], ["O", 0.8002, 0.7638, 0.9151], ["O", 0.0932, 0.2101, 0.8861], ["O", 0.522, 0.2047, 0.7121], ["O", 0.0442, 0.313, 0.6333], ["O", 0.8232, 0.5161, 0.5381], ["O", 0.0065, 0.4608, 0.8876], ["O", 0.7761, 0.4809, 0.9484], ["Y", 0.1988, 0.3434, 0.5916], ["O", 0.9806, 0.0141, 0.9148], ["Al", 0.5961, 0.7721, 0.6582], ["Y", 0.1727, 0.7307, 0.7489], ["O", 0.1468, 0.6111, 0.7993], ["Al", 0.9535, 0.1752, 0.91], ["Y", 0.5739, 0.0318, 0.7425], ["O", 0.1615, 0.7958, 0.6775], ["Y", 0.5362, 0.0229, 0.9185], ["O", 0.6287, 0.2078, 0.7872], ["O", 0.8394, 0.9358, 0.8575], ["O", 0.5374, 0.3817, 0.8647], ["O", 0.6228, 0.6696, 0.777], ["O", 0.984, 0.6862, 0.628], ["O", 0.2259, 0.2272, 0.7769], ["O", 0.9536, 0.2507, 0.9584], ["O", 0.6686, 0.6167, 0.8593], ["O", 0.0632, 0.3793, 0.812], ["O", 0.7211, 0.9537, 0.7811], ["Y", 0.5145, 0.2118, 0.6404], ["O", 0.2374, 0.6671, 0.5693], ["Al", 0.8306, 0.8639, 0.5164], ["Y", 0.3119, 0.6155, 0.5093], ["Y", 0.6692, 0.3131, 0.9095], ["O", 0.7272, 0.7484, 0.536], ["Y", 0.038, 0.2785, 0.7532], ["O", 0.0535, 0.7106, 0.9665], ["Y", 0.3354, 0.8872, 0.6533], ["O", 0.3388, 0.4385, 0.551], ["Y", 0.3851, 0.8941, 0.8352], ["O", 0.9536, 0.86, 0.5528], ["O", 0.8105, 0.4822, 0.796], ["Y", 0.7479, 0.2669, 0.7295], ["Y", 0.2119, 0.7342, 0.9191], ["O", 0.3444, 0.3452, 0.9781], ["O", 0.2987, 0.1999, 0.62], ["O", 0.2755, 0.787, 0.4786], ["O", 0.144, 0.5997, 0.4519], ["O", 0.3734, 0.0659, 0.8799], ["Y", 0.7179, 0.7917, 0.8245], ["O", 0.4464, 0.7074, 0.6542], ["O", 0.8351, 0.4844, 0.6335], ["Y", 0.3822, 0.469, 0.9041], ["Y", 0.4788, 0.7041, 0.7333], ["O", 0.2042, 0.8856, 0.8675], ["Al", 0.4993, 0.3513, 0.7329], ["O", 0.0407, 0.701, 0.8797], ["O", 0.6068, 0.3759, 0.5337], ["O", 0.8929, 0.7302, 0.8003], ["Al", 0.1067, 0.3547, 0.865], ["O", 0.8313, 0.224, 0.8817], ["O", 0.7717, 0.3055, 0.4774], ["Y", 0.0188, 0.8519, 0.8373], ["Y", 0.6661, 0.1771, 0.5322], ["O", 0.187, 0.9597, 0.6063], ["Y", 0.6217, 0.4864, 0.811], ["Al", 0.8677, 0.386, 0.5118], ["Y", 0.8097, 0.6487, 0.5922], ["O", 0.3497, 0.8142, 0.7704], ["O", 0.2349, 0.5428, 0.948], ["O", 0.938, 0.0947, 0.6171], ["Al", 0.0046, 0.7649, 0.6757], ["O", 0.6372, 0.4378, 0.7342], ["O", 0.4209, 0.0427, 0.7909], ["Y", 0.5927, 0.7055, 0.911], ["O", 0.9588, 0.0043, 0.4845], ["Y", 0.7613, 0.1135, 0.8281], ["Y", 0.6328, 0.4821, 0.6561], ["Y", 0.8432, 0.2861, 0.6168], ["Y", 0.9771, 0.0824, 0.5488], ["Y", 0.1939, 0.0486, 0.9077], ["O", 0.3913, 0.6624, 0.8944], ["O", 0.2336, 0.4986, 0.6404], ["O", 0.9907, 0.4305, 0.4792], ["O", 0.9112, 0.8888, 0.6806], ["Y", 0.2484, 0.438, 0.7872], ["O", 0.5349, 0.4298, 0.9495], ["O", 0.4422, 0.3859, 0.7829], ["O", 0.4714, 0.6861, 0.5416], ["O", 0.8921, 0.8747, 0.9863], ["O", 0.1623, 0.4141, 0.7185], ["O", 0.2916, 0.039, 0.6893], ["Y", 0.9044, 0.9911, 0.7403], ["O", 0.8335, 0.8098, 0.4647], ["O", 0.606, 0.144, 0.8719], ["Al", 0.2868, 0.4794, 0.6918], ["O", 0.0861, 0.9116, 0.7747], ["O", 0.3134, 0.5941, 0.73], ["Y", 0.1039, 0.7904, 0.5876], ["O", 0.2637, 0.3866, 0.8587], ["O", 0.5597, 0.8671, 0.8692], ["O", 0.8715, 0.2599, 0.5476], ["O", 0.4321, 0.4194, 0.6896], ["O", 0.6202, 0.5931, 0.5988], ["O", 0.4919, 0.388, 0.6112], ["O", 0.7445, 0.9911, 0.5333], ["O", 0.4994, 0.9698, 0.4926], ["O", 0.902, 0.3939, 0.7164], ["Y", 0.2363, 0.0491, 0.753], ["O", 0.5037, 0.838, 0.9603], ["Y", 0.0154, 0.4857, 0.6693], ["Y", 0.6293, 0.5688, 0.5228], ["O", 0.1396, 0.1221, 0.983], ["O", 0.6401, 0.6231, 0.4484], ["Y", 0.9755, 0.5553, 0.8264], ["O", 0.7345, 0.9992, 0.9461], ["O", 0.1285, 0.12, 0.4438], ["O", 0.8821, 0.1666, 0.7744], ["O", 0.6683, 0.6619, 0.6893], ["O", 0.6233, 0.652, 0.9832], ["O", 0.5462, 0.2037, 0.9549], ["Y", 0.7996, 0.5925, 0.7407], ["Al", 0.8472, 0.9177, 0.9146], ["O", 0.9837, 0.6524, 0.714], ["O", 0.4681, 0.1923, 0.5539], ["O", 0.1456, 0.1767, 0.5535], ["Y", 0.3151, 0.0739, 0.5654], ["O", 0.4595, 0.5092, 0.4757], ["O", 0.6834, 0.8344, 0.6185], ["Y", 0.9251, 0.605, 0.926], ["Y", 0.3993, 0.5857, 0.6023], ["Y", 0.4586, 0.2127, 0.8285], ["O", 0.5363, 0.88, 0.6961], ["O", 0.2498, 0.9188, 0.9566], ["O", 0.0594, 0.1096, 0.7156]]}, "definitions": "The barrier for holes is the channel's valence edge less the insulator's, and that for electrons is the insulator's conduction edge less the channel's. By our own rule, the glass's valence edge passes over one filled level for every 20 anions, which in oxides usually puts it 0.2 to 0.7 eV under the highest, and with nitrogen can put it further. Its conduction edge passes over up to as many empty levels that are spread over fewer than ten atoms.", "run_times": ["r²SCAN and HSE06 on the channel's crystal in our DFT code (8 atoms): 40 s on 16 vCPUs (AMD EPYC).", "melt, quench and vibrations of the glass with PET-MAD, 6 runs (100 atoms): 1,628 to 1,835 s each on 4 vCPUs (AMD EPYC, Intel Xeon).", "r²SCAN relaxation of the glass in our DFT code, 6 runs (100 atoms): 88 to 340 s each on 16 vCPUs (AMD EPYC, Intel Xeon).", "levels of the glass in our DFT code, once with HSE06 and twice with dielectric-dependent PBE0, 6 runs (100 atoms): 212 to 380 s each on 16 vCPUs (AMD EPYC, Intel Xeon).", "melt and quench of the insulator on the channel with PET-MAD, 10 runs (229 atoms): 735 to 2,636 s each on 16 vCPUs (AMD EPYC, Intel Xeon).", "r²SCAN relaxation of the stack in our DFT code, 10 runs (229 atoms): 164 to 574 s each on 16 vCPUs (AMD EPYC, Intel Xeon)."]}